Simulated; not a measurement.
{"formula": "AcCoAsO6", "space_group": "C2", "property": "electric field gradients and quadrupole couplings", "method": {"name": "r²SCAN+U (U = 2.3 eV on Co)", "program": "dft", "known_error": "In our tests on 74 crystals, none a known magnet or with a U, 83 quadrupole couplings lay typically 10% from the measured ones, but small ones can be far off, and in four salts with nearly degenerate d orbitals Fe's Mössbauer splittings were mostly 1.6 to 3 times too large."}, "notes": ["The gradients are for atoms at rest. Vzz is the tensor's principal value of largest size. A coupling is the size of eQVzz/h, for the isotope's tabulated quadrupole moment Q (Stone, IAEA, INDC(NDS)-0833, 2021). A site's number counts its element's sites in the structure's order.", "We haven't compared a gradient at Ac with measurement, so the known error doesn't cover it.", "The gradients are those of the magnetic state, whose order, uneven filling of the orbitals or slight distortion can give a site a gradient or an asymmetry that the structure's symmetry forbids. Where it makes a site's atoms differ, the largest is given. An NQR line leaves out the hyperfine field of that order, which would split it.", "The values leave out spin–orbit coupling.", "The remaining notes are on the crystal's structure and ground state.", "The crystal's structure is within 0.1 Å of space group P312.", "In our tests on oxides, the gap in r²SCAN with a U missed measured ones by 0.5 eV on average, and was about as often too wide as too narrow.", "r²SCAN+U can choose the wrong magnetic order, or give one to a crystal that really has none.", "With a U, an order of the d orbitals can distort a crystal far more than it really does."], "caution": "Some of these results are doubtful; see the notes after them.", "values": {"sites": {"Co": {"Vzz_1e21_V_per_m2": -13.8, "asymmetry": 0.51, "isotope": "59Co", "quadrupole_coupling_size_MHz": 140, "highest_NQR_line_MHz": 29.3}, "Ac": {"Vzz_1e21_V_per_m2": -40.8, "asymmetry": 0.05}, "As": {"Vzz_1e21_V_per_m2": 2.68, "asymmetry": 0.1, "Vzz_axis": "at 78° to its shortest bond (to O)", "isotope": "75As", "quadrupole_coupling_size_MHz": 20.2, "highest_NQR_line_MHz": 10.1}, "O1": {"Vzz_1e21_V_per_m2": -10.3, "asymmetry": 0.73, "isotope": "17O", "quadrupole_coupling_size_MHz": 6.36, "highest_NQR_line_MHz": 1.76}, "O2": {"Vzz_1e21_V_per_m2": -9.96, "asymmetry": 0.72, "isotope": "17O", "quadrupole_coupling_size_MHz": 6.17, "highest_NQR_line_MHz": 1.71}, "O3": {"Vzz_1e21_V_per_m2": -8.39, "asymmetry": 0.87, "isotope": "17O", "quadrupole_coupling_size_MHz": 5.19, "highest_NQR_line_MHz": 1.4}}}, "structure": {"cell": {"a": 4.945, "b": 8.491, "c": 5.396, "beta": 90.65}, "sites": [["Co", "2a", 0, 0, 0], ["Ac", "2b", 0, 0.3311, 0.5], ["As", "2a", 0, 0.6626, 0], ["O", "4c", 0.1131, 0.8264, 0.1939], ["O", "4c", 0.1875, 0.5238, 0.1948], ["O", "4c", 0.1977, 0.1363, 0.1945]], "relaxed_in": "r²SCAN+U (U = 2.3 eV on Co)", "starting_structure": "a calculated one from the Alexandria database"}, "ground_state": {"method": "r²SCAN+U", "program": "dft", "energy_above_hull_meV_per_atom": 107, "magnetic_order": "antiferromagnetic"}, "notes_on_the_results": {"notes": ["By Löwdin's projections, As's p orbital along the axis of Vzz holds 0.66 electrons, and the two across it 0.66 each on average. These counts move charge from anions to cations, so they compare only between sites with like neighbours, and to about 0.03 electron. In our tests an imbalance of under 0.2 electron followed the gradient poorly.", "Where the asymmetry is near 1, Vzz's sign and axis say little.", "The remaining notes are on the crystal's structure and ground state.", "The crystal's relaxation began in space group P312 with 9 atoms in the primitive cell, and didn't keep that symmetry.", "The electrons with a U may settle in several states, and this is the lowest that a search found in this cell."]}, "run_times": {"this_property": ["r²SCAN+U single point with electric field gradients (18 atoms, 192 k-points, spin-polarised): 2.0 min on 16 vCPUs (Intel Xeon).", "r²SCAN+U single point (18 atoms, 192 k-points, spin-polarised): 2.2 min on 16 vCPUs (Intel Xeon).", "Together these used 67 vCPU-minutes."]}}